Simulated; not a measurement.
{"formula": "C4H8F4O2Te", "space_group": "C2/c", "property": "electric field gradients and quadrupole couplings", "method": {"name": "r²SCAN+rVV10", "program": "dft", "known_error": "In our tests on 74 crystals, 83 quadrupole couplings of various elements lay typically 10% from the measured ones, and within 25% four times in five, though small ones can be far off."}, "notes": ["The gradients are for atoms at rest. Vzz is the tensor's principal value of largest size. A coupling is the size of eQVzz/h, for the isotope's tabulated quadrupole moment Q (Stone, IAEA, INDC(NDS)-0833, 2021). A site's number counts its element's sites in the structure's order.", "Spin–orbit coupling is left out, which can move the gradients at and beside Te. In our tests it moved some heavy elements' by next to nothing, and Bi's in Bi₂Se₃ by over half.", "Our tests had no ²H. Where water or a CH₃, NH₃ or NH₄ group turns, a measured coupling is an average, and can be far smaller.", "The remaining notes are on the crystal's structure and ground state.", "In a crystal of molecules, the gap in r²SCAN+rVV10 was typically 35 to 45% narrower than by G₀W₀ in our tests.", "With spin–orbit coupling a gap in r²SCAN+rVV10 is usually too narrow, so it needn't be nearer the real one than the gap without."], "caution": "Some of these results are doubtful; see the notes after them.", "values": {"sites": {"C1": {"Vzz_1e21_V_per_m2": 4.28, "asymmetry": 0.2}, "C2": {"Vzz_1e21_V_per_m2": 4.27, "asymmetry": 0.2}, "H1": {"Vzz_1e21_V_per_m2": 2.67, "asymmetry": 0.08, "isotope": "2H", "quadrupole_coupling_size_MHz": 0.185, "highest_NQR_line_MHz": 0.142}, "H2": {"Vzz_1e21_V_per_m2": 2.65, "asymmetry": 0.06, "isotope": "2H", "quadrupole_coupling_size_MHz": 0.183, "highest_NQR_line_MHz": 0.14}, "H3": {"Vzz_1e21_V_per_m2": 2.73, "asymmetry": 0.08, "isotope": "2H", "quadrupole_coupling_size_MHz": 0.189, "highest_NQR_line_MHz": 0.145}, "H4": {"Vzz_1e21_V_per_m2": 2.64, "asymmetry": 0.07, "isotope": "2H", "quadrupole_coupling_size_MHz": 0.182, "highest_NQR_line_MHz": 0.14}, "O": {"Vzz_1e21_V_per_m2": -18.0, "asymmetry": 0.81, "Vzz_axis": "at 87° to its shortest bond (to C)", "isotope": "17O", "quadrupole_coupling_size_MHz": 11.2, "highest_NQR_line_MHz": 3.05}, "Te": {"Vzz_1e21_V_per_m2": -38.6, "asymmetry": 0.16}, "F1": {"Vzz_1e21_V_per_m2": 13.0, "asymmetry": 0.13}, "F2": {"Vzz_1e21_V_per_m2": 16.7, "asymmetry": 0.23}}}, "structure": {"cell": {"a": 15.047, "b": 6.783, "c": 7.876, "beta": 117.8}, "sites": [["C", "8f", 0.1527, 0.1744, 0.4275], ["C", "8f", 0.2429, 0.072, 0.5831], ["H", "8f", 0.0863, 0.1492, 0.4467], ["H", "8f", 0.1386, 0.1228, 0.2856], ["H", "8f", 0.2329, 0.0873, 0.0706], ["H", "8f", 0.2439, 0.3807, 0.2741], ["O", "8f", 0.1698, 0.3838, 0.4393], ["Te", "4e", 0, 0.5769, 0.25], ["F", "8f", 0.0551, 0.3428, 0.0235], ["F", "8f", 0.0964, 0.2349, 0.7666]], "relaxed_in": "r²SCAN+rVV10", "starting_structure": "a measured one from the Crystallography Open Database"}, "ground_state": {"method": "r²SCAN+rVV10", "program": "dft", "energy_above_hull_meV_per_atom": 214, "magnetic_order": "none"}, "notes_on_the_results": {"notes": ["By Löwdin's projections, O's p orbital along the axis of Vzz holds 1.88 electrons, and the two across it 1.43 each on average. These counts move charge from anions to cations, so they compare only between sites with like neighbours, and to about 0.03 electron. In our tests such counts followed large changes of a gradient, but not always those of about 10%.", "Where the asymmetry is near 1, Vzz's sign and axis say little.", "The remaining notes are on the crystal's structure and ground state.", "Its volume ends 6% smaller than in the measured structure from which it began. The calculation leaves out thermal and zero-point expansion."]}, "run_times": {"this_property": ["r²SCAN+rVV10 single point with electric field gradients (38 atoms, 120 k-points): 16 s on 16 vCPUs (AMD EPYC).", "r²SCAN+rVV10 single point (38 atoms, 120 k-points): 22 s on 16 vCPUs (AMD EPYC).", "Together these used 10 vCPU-minutes."]}}